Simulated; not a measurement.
{"formula": "V4Cr5Al", "space_group": "P4/mmm", "property": "orbital make-up of the electronic states", "method": {"name": "r²SCAN, with Löwdin's projections of the states", "program": "our DFT code", "known_error": "In our tests on 61 crystals, our DFT code and VASP agreed within 0.05 eV on a centre and 1 point on a share nine times in ten, but another choice of orbitals often changes a share by 10 to 60% of itself, and typically moves a centre by 0.1 eV, or by 0.3 for an early metal's d and 0.7 for a metal's p."}, "notes": ["Our DFT code projects the states on free atoms' orbitals, made orthogonal by Löwdin's method, and our own script averages over energy, so counts and shares are approximate.", "A shell's centre is the mean energy of the middle 80% of its filled states, over all its element's atoms, and its marks are the means around their 10% and 90% points. Its count includes its share of the bonds, so a formally empty shell has one too.", "Energies are from the Fermi level, and states are counted down to −17 eV. A shell may have gaps between its marks, so its centre is a mean and needn't be a level. Weight in a distant band can pull a mark far out, and the centre too.", "Densities of states are of both spins, and are converged to about 5%, except beside narrow peaks and in dips. Those at the Fermi level are averaged over about 0.1 eV, so beside a steep edge they take in its tail.", "The rest of the states lies in shells that aren't named, such as most elements' outer s, or in no orbital, as between the atoms. Most metals' empty p shells aren't projected on, so their neighbours' counts and shares take in part of that weight.", "The remaining notes are on the crystal's structure and ground state.", "r²SCAN puts the magnetic metals Cr, Fe and Co too low in energy beside many of their compounds, so one that has been made can seem unstable, most of all where that element is among its competing phases.", "r²SCAN can give a metal moments that are too large, or that the real one lacks, and can choose the wrong order."], "values": {"filled_shells": {"V 3d": {"electrons_per_atom": 3.9, "centre_eV": -1.51, "lower_mark_eV": -3.1, "upper_mark_eV": -0.3}, "Cr 3d": {"electrons_per_atom": 5.2, "centre_eV": -1.64, "lower_mark_eV": -3.2, "upper_mark_eV": -0.5}, "Al 3p": {"electrons_per_atom": 2.4, "centre_eV": -3.1, "lower_mark_eV": -6.5, "upper_mark_eV": -0.7}}, "states_at_the_fermi_level_per_eV_per_atom": 0.82, "mean_states_per_eV_per_atom_in_ranges_from_the_fermi_level": {"−1.5 to 0 eV": 1.56, "−0.3 to 0 eV": 1.14, "0 to 0.3 eV": 0.63, "0 to 1.5 eV": 0.44}, "shares_at_the_fermi_level_percent": {"V 3d": 47, "Cr 3d": 35, "Al 3p": 3, "the rest": 15}, "states_at_the_fermi_level_per_eV_per_atom_of_its_element": {"V 3d": 0.96, "Cr 3d": 0.57, "Al 3p": 0.22}}, "structure": {"cell": {"a": 2.974, "c": 14.853}, "sites": [["V", "2g", 0, 0, 0.0981], ["V", "2g", 0, 0, 0.2968], ["Cr", "1c", 0.5, 0.5, 0], ["Cr", "2h", 0.5, 0.5, 0.1978], ["Cr", "2h", 0.5, 0.5, 0.3928], ["Al", "1b", 0, 0, 0.5]], "relaxed_in": "r²SCAN", "starting_structure": "a calculated one from the Alexandria database"}, "ground_state": {"method": "r²SCAN", "program": "our DFT code", "energy_above_hull_meV_per_atom": 89, "magnetic_order": "ferrimagnetic"}, "notes_on_the_results": {"notes": ["Within 1.5 eV of the Fermi level the density of states, per eV and atom and averaged over about 0.1 eV, is highest (1.89) at −1.00 eV. Within 1.5 eV of the Fermi level it is lowest (0.23) at +1.00 eV."]}, "run_times": {"this_property": ["Our DFT code, r²SCAN single point with density of states (10 atoms, 432 k-points, 2,420-point k-mesh for the density of states, spin-polarised): 74 s on 16 vCPUs (Intel Xeon)."]}}